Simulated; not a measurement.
{"formula": "Y2MgVO6", "space_group": "P2_1/c", "property": "phonon spectrum", "method": {"name": "harmonic phonons by finite displacements in r²SCAN+U", "program": "The DFT code for the forces and phonopy 4.13 for the interpolation, with our own scripts for the force constants and sums", "known_error": "In our tests of r²SCAN on magnetic insulators, mostly with a U, the highest optical frequency at Γ, without any longitudinal shift, was typically 1% from the measured one and at worst 35% (17 crystals), and the entropy, which lacks the spins' part, up to 22% too low (4)."}, "notes": ["The force constants are from frozen waves at 8 distinct wavevectors, on a superlattice that is at least 10 Å across.", "Its magnetic state has less symmetry than its space group, as has any distortion that comes with it, which can split modes, and where it makes two kinds of one named point, the softer is listed.", "The LO–TO splitting is from Born charges and ε∞ found by perturbation theory with PBEsol+U, on the crystal as relaxed in PBEsol+U, with a U of 2.4 eV on V, so the longitudinal modes and the highest frequency are less sure than the rest.", "The optical frequencies at Γ are without the shift of the longitudinal modes.", "The sums over the modes are given whether or not the crystal survives to each temperature, and leave out anharmonicity, thermal expansion and the spins' part.", "An instability between the calculated wavevectors could be missed, as could a weak one to a uniform strain.", "The Debye temperature is that of a Debye spectrum with the same mean frequency, and can lie far from the usual one, which rests on the sound waves.", "The dispersion's lines are in the reciprocal axes of the conventional cell, and run from Γ up to the wave that doubles the primitive cell. A point with * is interpolated, which is least sure for the lowest branches, and can make a real mode imaginary. At ζ = 0 the longitudinal modes have their shift for that direction.", "Wavevectors q are in the reciprocal axes of the conventional cell.", "The remaining notes are on the crystal's structure and ground state.", "r²SCAN+U can choose the wrong magnetic order, or give one to a crystal that really has none.", "A U can give moments to a compound with one d electron that really has none, as it does the metal SrVO₃, and VO₂, whose ions really pair."], "values": {"has_imaginary_modes": false, "highest_frequency_cm-1": 723, "optical_frequencies_at_gamma_cm-1": [97, 135, 144, 146, 150, 165, 174, 179, 179, 201, 208, 215, 219, 235, 244, 266, 275, 284, 304, 305, 309, 316, 327, 341, 344, 344, 345, 353, 368, 376, 390, 396, 398, 403, 412, 418, 432, 448, 452, 461, 471, 473, 480, 491, 501, 508, 517, 517, 540, 547, 552, 569, 574, 626, 633, 700, 705], "highest_longitudinal_frequency_at_gamma_cm-1": 717, "frequencies_at_zone_boundary_cm-1": {"q = (0, 0, 1/2)": [82, 82, 97, 97, 122, 122, 147, 147, 164, 164, 181, 181, 201, 201, 230, 230, 255, 255, 271, 271, 288, 288, 305, 305, 327, 327, 333, 333, 349, 349, 382, 382, 391, 391, 398, 398, 414, 414, 425, 425, 453, 453, 476, 476, 490, 490, 496, 496, 523, 523, 531, 531, 555, 555, 567, 567, 691, 691, 714, 714], "q = (1/2, 1/2, 1/2)": [92, 92, 111, 111, 132, 132, 136, 136, 143, 143, 198, 198, 204, 204, 231, 231, 252, 252, 255, 255, 271, 271, 301, 301, 305, 305, 331, 331, 346, 346, 356, 356, 390, 390, 400, 400, 420, 420, 425, 425, 467, 467, 477, 477, 479, 479, 489, 489, 533, 533, 551, 551, 568, 568, 617, 617, 626, 626, 701, 701], "q = (1/2, 0, 0)": [92, 108, 118, 120, 122, 122, 134, 134, 140, 146, 148, 177, 225, 233, 239, 241, 242, 248, 267, 268, 275, 286, 304, 310, 313, 315, 322, 340, 358, 359, 363, 374, 385, 386, 403, 406, 411, 414, 418, 438, 440, 446, 452, 458, 469, 494, 500, 516, 519, 525, 532, 538, 554, 565, 568, 586, 675, 682, 707, 721], "q = (0, 1/2, 1/2)": [93, 93, 108, 108, 122, 122, 142, 142, 158, 158, 181, 181, 221, 221, 238, 238, 254, 254, 265, 265, 282, 282, 313, 313, 315, 315, 332, 332, 349, 349, 370, 370, 396, 396, 401, 401, 417, 417, 428, 428, 439, 439, 450, 450, 484, 484, 499, 499, 527, 527, 544, 544, 547, 547, 567, 567, 693, 693, 712, 712], "q = (0, 1/2, 0)": [97, 97, 111, 111, 139, 139, 144, 144, 164, 164, 168, 168, 188, 188, 245, 245, 247, 247, 261, 261, 289, 289, 311, 311, 319, 319, 327, 327, 332, 332, 388, 388, 391, 391, 400, 400, 427, 427, 430, 430, 437, 437, 455, 455, 482, 482, 494, 494, 526, 526, 544, 544, 562, 562, 594, 594, 669, 670, 707, 707], "q = (1/2, 1/2, 0)": [100, 100, 119, 119, 124, 124, 127, 127, 157, 157, 171, 171, 234, 234, 238, 238, 248, 248, 250, 250, 273, 273, 288, 288, 327, 327, 328, 328, 344, 344, 352, 352, 399, 399, 410, 410, 430, 430, 436, 436, 436, 436, 450, 451, 488, 488, 500, 500, 530, 530, 542, 542, 571, 571, 586, 586, 655, 655, 705, 705], "q = (1/2, 0, 1/2)": [100, 100, 111, 111, 113, 113, 131, 131, 152, 152, 187, 187, 208, 208, 242, 242, 245, 245, 255, 255, 286, 286, 300, 300, 317, 317, 340, 340, 360, 360, 370, 370, 381, 381, 392, 392, 412, 412, 433, 433, 444, 444, 461, 461, 482, 482, 494, 494, 529, 529, 539, 539, 567, 567, 597, 597, 660, 660, 710, 710]}, "dispersion_cm-1": {"(ζ, 0, 0)": {"ζ = 0": [0, 0, 0, 97, 135, 144, 146, 150, 165, 174, 179, 182, 201, 215, 215, 235, 244, 244, 266, 275, 284, 304, 305, 309, 317, 327, 343, 344, 345, 350, 368, 376, 381, 393, 396, 399, 412, 418, 422, 448, 450, 461, 471, 473, 480, 491, 501, 508, 517, 517, 540, 546, 547, 552, 570, 626, 633, 669, 700, 705], "ζ = 1/4*": [74, 85, 108, 122, 123, 130, 132, 146, 147, 156, 168, 190, 201, 217, 220, 233, 241, 249, 255, 260, 290, 300, 306, 307, 312, 326, 338, 349, 360, 363, 370, 376, 377, 385, 390, 403, 414, 420, 421, 426, 448, 453, 469, 469, 476, 483, 499, 501, 522, 530, 534, 547, 547, 564, 566, 594, 664, 673, 707, 711], "ζ = 1/2": [92, 108, 118, 120, 122, 122, 134, 134, 140, 146, 148, 177, 225, 233, 239, 241, 242, 248, 267, 268, 275, 286, 304, 310, 313, 315, 322, 340, 358, 359, 363, 374, 385, 386, 403, 406, 411, 414, 418, 438, 440, 446, 452, 458, 469, 494, 500, 516, 519, 525, 532, 538, 554, 565, 568, 586, 675, 682, 707, 721]}, "(0, ζ, 0)": {"ζ = 0": [0, 0, 0, 98, 135, 144, 146, 150, 165, 174, 179, 179, 201, 208, 215, 219, 235, 259, 266, 275, 300, 304, 309, 316, 316, 332, 341, 344, 344, 345, 353, 376, 377, 390, 398, 403, 406, 418, 432, 448, 451, 452, 471, 473, 480, 491, 499, 508, 517, 517, 525, 547, 549, 569, 574, 626, 630, 682, 700, 705], "ζ = 1/4*": [58, 68, 101, 103, 129, 142, 149, 153, 156, 159, 172, 183, 196, 201, 218, 235, 239, 251, 264, 268, 295, 297, 307, 318, 320, 328, 328, 337, 339, 346, 365, 380, 385, 392, 401, 404, 412, 422, 435, 437, 442, 444, 466, 470, 474, 493, 496, 497, 521, 522, 533, 546, 551, 568, 579, 620, 644, 679, 703, 707], "ζ = 1/2": [97, 97, 111, 111, 139, 139, 144, 144, 164, 164, 168, 168, 188, 188, 245, 245, 247, 247, 261, 261, 289, 289, 311, 311, 319, 319, 327, 327, 332, 332, 388, 388, 391, 391, 400, 400, 427, 427, 430, 430, 437, 437, 455, 455, 482, 482, 494, 494, 526, 526, 544, 544, 562, 562, 594, 594, 669, 670, 707, 707]}, "(0, 0, ζ)": {"ζ = 0": [0, 0, 0, 97, 135, 144, 147, 150, 165, 174, 179, 201, 206, 215, 219, 228, 235, 244, 266, 275, 284, 304, 305, 309, 326, 327, 341, 344, 345, 349, 368, 376, 379, 391, 396, 399, 412, 418, 431, 448, 452, 461, 471, 473, 480, 491, 501, 505, 513, 517, 525, 540, 547, 552, 570, 626, 633, 700, 705, 707], "ζ = 1/4*": [44, 52, 78, 100, 132, 134, 140, 151, 162, 170, 174, 201, 203, 205, 220, 241, 241, 252, 265, 273, 282, 296, 301, 318, 321, 330, 333, 339, 342, 357, 373, 381, 383, 390, 398, 404, 410, 415, 425, 439, 452, 457, 472, 478, 479, 491, 501, 503, 515, 519, 533, 539, 541, 554, 567, 593, 666, 702, 706, 712], "ζ = 1/2": [82, 82, 97, 97, 122, 122, 147, 147, 164, 164, 181, 181, 201, 201, 230, 230, 255, 255, 271, 271, 288, 288, 305, 305, 327, 327, 333, 333, 349, 349, 382, 382, 391, 391, 398, 398, 414, 414, 425, 425, 453, 453, 476, 476, 490, 490, 496, 496, 523, 523, 531, 531, 555, 555, 567, 567, 691, 691, 714, 714]}}, "density_of_states": {"bin_width_cm-1": 40, "percent_of_modes": [0, 1, 6, 9, 4, 6, 8, 8, 8, 8, 9, 8, 6, 8, 4, 1, 2, 4, 0]}, "mean_frequency_cm-1": 361, "mean_frequency_by_element_cm-1": {"Y": 178, "Mg": 357, "V": 325, "O": 428}, "debye_temperature_of_the_mean_frequency_K": 692, "widest_gap_cm-1": 0, "zero_point_energy_meV_per_atom": 67.1, "vibrational_free_energy_meV_per_atom": {"50 K": 67, "100 K": 66, "200 K": 59, "298 K": 44, "600 K": -37, "1000 K": -200}, "vibrational_entropy_J_per_K_mol_atoms": {"50 K": 0.7, "100 K": 3.5, "200 K": 10.9, "298 K": 17.7, "600 K": 32.7, "1000 K": 44.9}, "isochoric_heat_capacity_J_per_K_mol_atoms": {"50 K": 2.0, "100 K": 6.7, "200 K": 14.8, "298 K": 19.1, "600 K": 23.2, "1000 K": 24.3}, "isochoric_specific_heat_at_298_K_J_per_g_K": 0.547, "mean_on_site_force_constant_N_per_m": {"Y": 218, "Mg": 196, "V": 381, "O": 193}, "rms_displacement_along_one_axis_at_298_K_Å": {"Y": 0.068, "Mg": 0.066, "V": 0.059, "O": 0.074}, "rms_displacement_along_one_axis_at_0_K_Å": {"Y": 0.036, "Mg": 0.047, "V": 0.036, "O": 0.054}, "rms_displacement_by_axis_at_298_K_Å": {"Y": {"a": 0.07, "b": 0.062, "c": 0.069}, "Mg": {"a": 0.066, "b": 0.066, "c": 0.063}, "V": {"a": 0.059, "b": 0.058, "c": 0.059}, "O": {"a": 0.074, "b": 0.072, "c": 0.074}}}, "structure": {"cell": {"a": 5.282, "b": 5.609, "c": 9.129, "beta": 124.96}, "sites": [["Y", "4e", 0.2265, 0.0688, 0.7482], ["Mg", "2a", 0, 0, 0], ["V", "2d", 0.5, 0, 0.5], ["O", "4e", 0.1455, 0.1906, 0.4463], ["O", "4e", 0.2529, 0.7036, 0.4398], ["O", "4e", 0.3708, 0.0366, 0.2623]], "relaxed_in": "r²SCAN+U (U = 1 eV on V)", "starting_structure": "a calculated one from the Alexandria database"}, "ground_state": {"method": "r²SCAN+U", "program": "dft", "energy_above_hull_meV_per_atom": 5, "magnetic_order": "antiferromagnetic"}, "notes_on_the_results": {"notes": ["The zone's boundary is listed only where a wave doubles the cell. The softest mode there has 58% of its kinetic energy on Y, 23% on O and 14% on V, and moves the atoms mostly along a.", "The spectrum has no gap wider than 6 cm⁻¹.", "The forces are those of its calculated antiferromagnetic order at 0 K."]}, "run_times": {"this_property": ["r²SCAN+U single point, 274 runs (spin-polarised): from 60 s (40 atoms, 64 k-points) to 6.5 min (80 atoms, 32 k-points) on 16 vCPUs (AMD EPYC), summing to 13 h.", "PBEsol+U single point, 3 runs (40 atoms, spin-polarised): from 18 s (24 k-points) to 74 s (96 k-points) on 16 vCPUs (AMD EPYC), summing to 1.9 min.", "PBEsol+U search for the lowest filling of the orbitals (40 atoms, 6 k-points, spin-polarised, light settings): 5.0 min on 4 vCPUs (AMD EPYC).", "PBEsol+U relaxation (40 atoms, 24 k-points, spin-polarised, 7 steps): 45 s on 16 vCPUs (AMD EPYC).", "PBEsol+U single point with band energies, 3 runs (40 atoms, 96 k-points, spin-polarised): from 58 s (bands at 10 k-points) to 2.0 min (bands at 82 k-points) on 16 vCPUs (AMD EPYC), summing to 4.4 min.", "PBEsol+U DFPT permittivity and Born charges with their ground state (40 atoms, 48 k-points, further k-points of its own for the field's response, spin-polarised): 4.1 min on 16 vCPUs (AMD EPYC).", "phonopy, phonon spectrum and thermal properties from given force constants (20 atoms): 7 s on 4 vCPUs (AMD EPYC).", "phonopy, phonon density of states from given force constants (20 atoms): 4 s on 4 vCPUs (AMD EPYC).", "phonopy, phonon dispersion from given force constants (20 atoms): 2 s on 4 vCPUs (AMD EPYC).", "Together these used 215 vCPU-hours."]}}